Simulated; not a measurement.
{"fragment": "SiClCH3", "formula": "SiCH3Cl", "face": "NiSi₂(111)", "about": "Part of a network of reactions for the thermal atomic layer deposition of NiSi2 on itself. The slab was cut from the crystal at rev-vdW-DF2's lattice (a = 5.437 Å), and is 10.9 Å thick, with its lowest 50% of atoms held and Si outermost. In rev-vdW-DF2 it had the lowest surface energy of 18 endings of 9 low-index faces that aren't polar, each in its smallest cell, at chemical potentials midway between those of the film's equilibria with its two neighbouring solids. In rev-vdW-DF2's tests of this slab with Cl, CO and an adatom, a finer k-mesh than the energies' moved an energy of adsorption by up to 0.02 eV (2.5%), a wider cell (where the site was the same) by 0.009 eV (1.1%), and more held layers by 0.01 eV (1.2%), where the percentages are of those energies' mean size.", "method": "Plane-wave PAW DFT. rev-vdW-DF2 made the structures and vibrations, from starts that learned potentials proposed, and r²SCAN+rVV10, optB88-vdW and RPBE are single points on those structures. optB88-vdW is close kin to rev-vdW-DF2, so their agreement shows little, and RPBE has no dispersion, so it binds large fragments too weakly. A star marks what is adsorbed. Each fragment is alone in its cell on a clean face, where a film that grows is crowded and rough. Energies are electronic, with no zero-point energy unless they say so. The slab is Ni36Si72, with its lowest 54 atoms held, in a cell of 1.15 nm² by 27.5 Å, with a dipole correction. Its k-mesh is 2×2 shifted for structures and 3×3 shifted for energies, which are extrapolated from a Gaussian smearing of 0.2 eV. Each energy had a search for lower electronic states. rev-vdW-DF2's also tested for a magnet, and the other methods have spin only where it found one. Free molecules and solids were relaxed in rev-vdW-DF2 too, in cells and meshes of their own, and each method has one cutoff for them and the slab. Atoms count as bonded within 1.22 times the sum of their covalent radii plus 0.1 Å, and hollows of different stacking aren't told apart. Wavenumbers are with the slab held still, so by the reduced mass the stretch of a bond to one of its atoms is too low, by up to about half where that atom is much the lighter.", "search": "The learned potential PET-MAD relaxed 112 starts, which were made by docking it at random sites. It then tried 64 changes to the lowest. Another learned potential relaxed 144 more starts. DFT relaxed 3 of the proposed structures.", "known_errors": ["Against 9 binding energies of H, O and small molecules on Ru, Rh and Ir, derived from measurements, the mean absolute error was 0.33 eV (29% of the mean size) in rev-vdW-DF2, 0.49 (43%) in r²SCAN+rVV10, 0.33 (29%) in optB88-vdW and 0.29 (25%) in RPBE. In rev-vdW-DF2, all of them were too strong. RPBE's error is mostly that of NH₃ and two alkanes, which it binds too weakly or not at all. In rev-vdW-DF2, 7 differences between them of over 0.2 eV (0.61 on average) were 25% off, and 100% had the right sign. So rev-vdW-DF2 missed our pass mark (0.2 eV and 25%, with differences under 50% off and 85% right in sign). Trends between faces are barely tested. No measured case had a halogen, a precursor or a large ligand, or was on Mo or a compound.", "A random 75 early fragments were searched again, about three times as hard and from another seed. In rev-vdW-DF2 that found a state over 0.1 eV lower (3% of a mean formation energy) in 6 of them, by at most 0.8 eV. The larger ones among them had had about 50 to 65 starts on PET-MAD, where later ones have 112."], "first_starts_that_became_something_else_on_PET-MAD": {"SiCH3* + Cl*": 1}, "formation_energy_eV": {"reaction": "CH4(g) + SiH4(g) + HCl(g) → SiClCH3* + 3 H2(g)", "rev-vdW-DF2": -0.94, "r²SCAN+rVV10": -0.93, "optB88-vdW": -0.97, "RPBE": -0.21, "range": "0.76 eV, 100% of their mean size (0.04 eV without RPBE)", "signs": "agree"}, "in_rev-vdW-DF2": {"bonded": "Si to 1 Ni and 2 Si", "bonds_to_the_slab_Å": {"Si5–Si(s)": [2.43, 2.43], "Si5–Ni(s)": [2.83]}, "own_bonds_Å": {"C1–H2": 1.1, "C1–H3": 1.1, "C1–H4": 1.1, "C1–Si5": 1.89, "Si5–Cl6": 2.13}, "bader_charge_e": 0.05, "bader_charges_e": {"C1": -0.71, "H2": 0.04, "H3": 0.03, "H4": 0.03, "Si5": 1.4, "Cl6": -0.74}, "work_function_eV": {"clean": 4.74, "with_it": 4.74}, "d_band_centre_of_the_bonded_atoms_when_clean_eV": -2.67, "largest_move_of_a_slab_atom_Å": 0.19, "wavenumbers_cm-1": "26i 62 76 97 107 187 256 263 424 676 756 769 1226 1391 1399 2949 3027 3036", "poses_and_their_eV_above_it_on_the_structures_mesh": [["Si to 1 Ni and 2 Si", 0.0], ["Si to 1 Ni and 2 Si", 0.02], ["Si to 1 Ni and 1 Si", 0.03]], "structure_Å": "C1 0.00 0.00 2.97; H2 -0.24 0.43 3.95; H3 -0.07 -1.10 3.04; H4 1.03 0.27 2.70; Si5 -1.24 0.68 1.72; Cl6 -2.79 1.54 2.90; Ni(s) -0.29 0.13 -0.89; Si(s) -2.25 -0.83 0.10; Si(s) -0.44 2.31 0.10"}, "run_times": ["a search for a fragment's poses with the learned potential PET-MAD (114 atoms): 732 s on 16 vCPUs (Intel Xeon).", "relaxations with a learned potential, and not DFT (114 atoms): 19 s on one shared H100.", "rev-vdW-DF2 relaxation of a slab, 4 runs (108 to 114 atoms): 33 to 301 s each on 16 vCPUs (AMD EPYC, Intel Xeon).", "rev-vdW-DF2 single point on a slab, with a search for lower electronic states, 3 runs (108 to 114 atoms): 26 to 328 s each on 16 vCPUs (AMD EPYC).", "r²SCAN+rVV10 single point on a slab, with a search for lower electronic states, 2 runs (108 to 114 atoms): 128 to 193 s each on 16 vCPUs (AMD EPYC).", "optB88-vdW single point on a slab, with a search for lower electronic states, 2 runs (108 to 114 atoms): 47 to 94 s each on 16 vCPUs (AMD EPYC).", "RPBE single point on a slab, with a search for lower electronic states, 2 runs (108 to 114 atoms): 45 to 57 s each on 16 vCPUs (AMD EPYC).", "rev-vdW-DF2 force constants of an adsorbate by finite differences in the DFT code (114 atoms): 1,710 s on 16 vCPUs (Intel Xeon)."]}